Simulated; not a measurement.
{"formula": "Tl2Te", "space_group": "C2/c", "property": "relaxed structure and ground state", "method": {"name": "RPBE", "program": "dft", "in_general": "The crystal is relaxed with density functional theory in a plane-wave PAW code, using RPBE, a GGA functional, with spin. DFT starts from a learned potential's guess (PET-MAD or PET-OMat) where that lies near the starting structure, and from the starting structure too where the guess goes far. A few collinear magnetic orders are tried wherever a moment survives, and the relaxation keeps the starting symmetry unless such an order lowers it. All this is at 0 K, for perfectly ordered crystals, without zero-point energy, spin–orbit coupling, a Hubbard U or long-range dispersion forces.", "caveats": ["Spin–orbit coupling, which is left out, may narrow or close this gap. In our tests on 202 insulators with thallium, pooled over methods from PBE and r²SCAN to hybrids and G₀W₀, it took 0.15 eV off the gap in the median, and up to 1.0."]}, "values": {"volume_Å3_per_atom": 41.56, "density_g_per_cm3": 7.14, "formation_energy_eV_per_atom": -0.344, "band_gap_eV": 0.93, "least_direct_gap_eV": 0.93, "magnetic_order": "none"}, "structure": {"cell": {"a": 16.923, "b": 9.483, "c": 34.314, "beta": 95.03}, "sites": [["Tl", "8f", 0.0104, 0.2192, 0.1536], ["Tl", "8f", 0.0337, 0.3043, 0.816], ["Tl", "8f", 0.0931, 0.1313, 0.5859], ["Tl", "8f", 0.0685, 0.4392, 0.9248], ["Tl", "8f", 0.1124, 0.4178, 0.2457], ["Tl", "8f", 0.1263, 0.4573, 0.0334], ["Tl", "8f", 0.1156, 0.074, -0.0111], ["Tl", "8f", 0.1585, 0.0536, 0.7007], ["Tl", "8f", 0.1866, 0.0789, 0.307], ["Tl", "8f", 0.1987, 0.1967, 0.4218], ["Tl", "8f", 0.2399, 0.2397, 0.1306], ["Te", "4e", 0, 0.1015, 0.25], ["Te", "8f", 0.0427, 0.2553, 0.4916], ["Te", "8f", 0.1088, 0.4449, 0.6238], ["Te", "8f", 0.0945, 0.0856, 0.8899], ["Te", "8f", 0.1509, 0.4119, 0.3482], ["Te", "8f", 0.2301, 0.2612, 0.772]], "relaxed_in": "RPBE", "starting_structure": "a measured one from the Crystallography Open Database", "before_relaxation": {"space_group": "C2/c", "cell": {"a": 15.662, "b": 8.987, "c": 31.196, "beta": 100.76}, "sites": [["Tl", "8f", 0.0086, 0.2388, 0.1425], ["Tl", "8f", 0.0395, 0.2594, 0.8078], ["Tl", "8f", 0.083, 0.0902, 0.5849], ["Tl", "8f", 0.083, 0.4103, 0.9298], ["Tl", "8f", 0.1055, 0.4425, 0.2383], ["Tl", "8f", 0.1348, 0.4749, 0.036], ["Tl", "8f", 0.1456, 0.0757, 0.0003], ["Tl", "8f", 0.1486, 0.0452, 0.695], ["Tl", "8f", 0.195, 0.0964, 0.3124], ["Tl", "8f", 0.2144, 0.2439, 0.4379], ["Tl", "8f", 0.2205, 0.2372, 0.1204], ["Te", "4e", 0, 0.0988, 0.25], ["Te", "8f", 0.0317, 0.2437, 0.4825], ["Te", "8f", 0.1048, 0.41, 0.6284], ["Te", "8f", 0.1131, 0.0634, 0.895], ["Te", "8f", 0.1584, 0.434, 0.3511], ["Te", "8f", 0.2307, 0.2498, 0.774]]}}, "measured": ["The calculation began from the structure of COD 2012689 (Černý et al., Acta Crystallographica C, 2002, doi:10.1107/S0108270102005085)."], "notes_on_the_results": {"notes": ["Relaxed Tl₂Te: space group C2/c, 66 atoms in the primitive cell, 41.56 Å³ per atom, 7.14 g/cm³", "Neighbours: Tl1 and Tl2 have 4 Te at 3.28 to 3.79 Å [TlTe₄, with angles of 73 to 159°; more Te from 4.48 Å]. Tl3 and Tl7 have 3 Te at 3.25 to 3.48 Å [TlTe₃ trigonal pyramid]. Tl4 has 4 Te at 3.30 to 3.74 Å and 4 Tl at 3.77 to 3.99 Å [1 more Te at 3.97 Å]. Tl5, Tl8 and Tl11 have 4 Te at 3.26 to 3.78 Å [TlTe₄, all to one side, with angles of 74 to 170°; more Te from 4.38 Å]. Tl6 has 3 Te (1 at 3.28, 1 at 3.34 and 1 at 3.49 Å) and 4 Tl (1 at 3.77, 1 at 3.84 and 2 at 3.94 Å). Tl9 has 6 Te at 3.51 to 4.03 Å and 5 Tl at 3.85 to 4.08 Å [TlTe₆ octahedron, uneven bonds, angles 86 to 96°]. Tl10 has 3 Te (1 at 3.29, 1 at 3.34 and 1 at 3.76 Å, the nearest two 99° apart) [TlTe₃, with angles of 87, 99 and 105°; 1 more Te at 3.97 Å]. Te1 has 8 Tl at 3.51 to 3.61 Å. Te2 has 7 Tl at 3.30 to 3.76 Å. Te3 has 8 Tl at 3.25 to 4.03 Å. Te4, Te5 and Te6 have 8 Tl at 3.26 to 3.79 Å.", "DFT ends in this structure both from the starting structure and from a learned potential's guess.", "Formation energy: −0.344 eV per atom, from hcp Tl (space group P6_3/mmc) and trigonal Te (space group P3_121).", "Magnetism: no moments survive from a start with parallel spins.", "Band gap (RPBE): 0.93 eV, direct, at Γ. Spin–orbit coupling, which is left out, may narrow or close this gap. In our tests on 202 insulators with thallium, pooled over methods from PBE and r²SCAN to hybrids and G₀W₀, it took 0.15 eV off the gap in the median, and up to 1.0."]}, "run_times": {"this_calculation": ["The learned potential PET-MAD, first guess at the structure, which DFT may not use (66 atoms): 12 s on 4 vCPUs (Intel Xeon).", "RPBE single point, 2 runs (66 atoms, 9 k-points, spin-polarised): 37 s each on 16 vCPUs (AMD EPYC).", "RPBE relaxation, 6 runs (66 atoms): from 36 s (16 k-points, 2 steps) to 3.6 min (12 k-points, 12 steps) on 16 vCPUs, summing to 9.2 min.", "RPBE single point with band energies, 2 runs (66 atoms, 12 k-points): 41 s (bands at 11 k-points) and 79 s (bands at 31 k-points) on 16 vCPUs (AMD EPYC).", "Together these used 3.3 vCPU-hours."]}}